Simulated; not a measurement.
{"formula": "AgGaS2", "space_group": "Pna2_1", "property": "second-order optical susceptibility", "method": {"name": "r²SCAN perturbation theory to third order, for the electrons at low frequency with the ions held", "program": "The DFT code, with our own scripts for the figures over directions", "known_error": "In our tests on 17 crystals with gaps over 1.5 eV in r²SCAN, a main entry was typically 15% from the one measured with infrared light and at worst 3 times it, in NaNO₂, and small entries were far rougher."}, "notes": ["The response has local fields but no excitons, and keeps r²SCAN's own gap, which is about 1.7 eV on its k-mesh, though a mesh can miss the band edges.", "d is half of χ⁽²⁾, in Voigt's notation with x, y and z along a, b and c. Symmetry, and Kleinman's at low frequency, gives the entries that aren't listed, and all change sign in the inverted crystal.", "A powder's d is Kurtz and Perry's root mean square over orientations, which ignores phase matching. The largest d is a size, without its sign.", "Miller's ratio is the powder's d over the cube of the mean linear susceptibility.", "The remaining notes are on the crystal's structure and ground state.", "r²SCAN puts Cu's and Ag's filled d levels too high, so such a compound's gap is typically 0.6 to 1.1 eV too narrow, and can close."], "values": {"powder_d_pm_per_V": 9.18, "largest_d_with_pump_and_harmonic_polarised_alike_pm_per_V": 19.8, "light_polarised_for_that_d": "along c", "d_pm_per_V": {"d33": -19.8, "d31": 7.21, "d32": 6.91}, "refractive_indices_for_light_polarised": {"along a": 2.452, "along b": 2.473, "along c": 2.505}, "miller_ratio_pm_per_V": 0.068}, "measured": ["Measured on AgGaS2 (I-42d): refractive index 2.5577 (single crystal, at 625 nm, in the basal plane, 293 K).", "Measured on AgGaS2 (I-42d): refractive index 2.62 (single crystal, at 530 nm, along c, 293 K).", "Measured on AgGaS2 (I-42d): refractive index 2.428 (single crystal, at 1500 nm, in the basal plane, 293 K).", "Measured on AgGaS2 (I-42d): refractive index 2.4 (single crystal, at 1060 nm, along c, 293 K).", "Measured on AgGaS2 (I-42d): refractive index 2.65 (single crystal, at 530 nm, in the basal plane, 293 K).", "Measured on AgGaS2 (I-42d): refractive index 2.5116 (single crystal, at 625 nm, along c, 293 K)."], "structure": {"cell": {"a": 6.631, "b": 8.043, "c": 6.478}, "sites": [["Ag", "4a", 0.0856, 0.1263, 0], ["Ga", "4a", 0.0689, 0.6261, 0.008], ["S", "4a", 0.0589, 0.6083, 0.6545], ["S", "4a", 0.1001, 0.1404, 0.6097]], "relaxed_in": "r²SCAN", "starting_structure": "a guess, made by putting other elements into another crystal's structure, and relaxing or resizing it with learned potentials"}, "ground_state": {"method": "r²SCAN", "program": "dft", "energy_above_hull_meV_per_atom": 0, "magnetic_order": "none"}, "run_times": {"this_property": ["r²SCAN DFPT Raman tensors and χ⁽²⁾ with their ground state (16 atoms, 48 k-points, 245-point k-mesh for the density and further k-points of its own for the field's response): 15 min on 16 vCPUs (Intel Xeon)."]}}